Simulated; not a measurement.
{"material": "amorphous SiO₂/largely crystalline HfO₂ with an oxide layer of 50% Ca and 50% Pb", "family": "dipole layers between amorphous silica and largely crystalline hafnia", "design": {"dopant": "Ca", "codopant": "Pb", "share": 50}, "added_cations_1e14_per_cm2": {"Ca": 3.63, "Pb": 3.63}, "method": "Learned potentials made this structure. NEP89 quenched the two films, and PET-MAD relaxed them, and then, with every mass set to 25 u, melted the middle of the stack at 5000 K, held it at 3200 K for 4.5 ps, cooled it to 1400 K in 9 ps and then to 100 K, and relaxed it. r²SCAN at 500 eV (PAW, Γ point, dipole correction) then relaxed it for up to 12 steps, towards 0.12 eV/Å. Atoms tagged 0 stayed where the potentials put them, and those tagged 2 moved as one body. The undoped stacks' and crystalline oxides' values were calculated beforehand in the DFT code, with the same PAW files. A threshold shift is the vacuum step of a blank, which is the same stack with a layer of HfO₂, less this stack's.", "check_against_measurements": "This method missed its check: for six elements, differences between mean shifts were 0.32 V off, where 0.25 was allowed and predicting no change gives 0.44. That supports a large change's direction, and not its size. The other quantities are unchecked. No measured shift was compared for Ca. No measured shift was compared for Pb.", "limits": "There is no silicon channel, gate metal or fixed charge, and the layer was put at the interface by hand. The potentials have no explicit long-range electrostatics. PET-MAD's energies favour large dipoles more than r²SCAN's do, so it probably exaggerates differences between layers. The slab's free faces can set its gap. The melt's height is fixed by an assumed volume for each oxide, which the added thickness mostly repeats.", "note": "This is one small glass. Its step scatters from glass to glass by 0.6 to 1.2 V, depending on the layer, so only the mean of many is a prediction. A state's shares are as the DFT code divides it among the atoms, and another division would give other shares.", "zero_of_the_shifts": "The blank only adds HfO₂ to HfO₂, which should shift nothing, yet its vacuum step lies 0.26 ± 0.05 V from that of the stack with no layer, for an unknown cause. So the zero of these shifts is unsure by about that much, and those from the blank were mostly more negative than the measured ones.", "threshold_shift_of_all_cells_V": {"mean": -0.841, "standard_error": 0.073, "cells": 128, "mean_from_the_stack_with_no_layer": -0.576}, "r2SCAN": {"vacuum_step_hafnia_less_silica_eV": 0.308, "slab_gap_eV": 2.541, "highest_filled_state_shares": {"O": 0.76, "Si": 0.01, "Hf": 0.04, "Ca": 0.0, "Pb": 0.19}, "lowest_empty_state_shares": {"O": 0.35, "Si": 0.02, "Hf": 0.0, "Ca": 0.02, "Pb": 0.61}, "threshold_shift_V": -2.252, "largest_force_left_eV_per_angstrom": 0.106, "dopants": {"Ca": {"effective_coordination_number": 4.06, "oxygen_bond_angstrom": 2.324, "share_of_its_oxygens_on_Si": 0.64, "share_of_its_oxygens_on_Hf": 0.43}, "Pb": {"effective_coordination_number": 4.12, "oxygen_bond_angstrom": 2.388, "share_of_its_oxygens_on_Si": 0.5, "share_of_its_oxygens_on_Hf": 0.44}}, "Si_O_Si_bridges": 42, "oxygens_on_one_Si": 12, "O_O_bonds": 0}, "structure_from_the_learned_potentials": {"cell_angstrom": [10.5, 10.5, 29.0], "elements": "O O O O O Si Si O Si Si Si Si O O O O O O Si O O O Si O Si Si O Si Si O O O O O O Si O O O O Si O O O O Si Si Si O O O Si Si Si O O O O O O O Si O O O Si O O Si Si O O Hf Hf O Hf Hf O Hf O O O O O Hf O O O O Hf O O Hf Hf Hf Hf Hf O Hf O O Hf Hf O O O O O O O O Hf O O Hf O Hf O O O O O Hf O O Hf O O O O O Hf O O O O Hf O Hf O O O Hf O O O O Ca Pb Pb O Ca Ca Ca Pb Pb O O O O", "tags": "1110001010101101001111000100110001011100111010110101001111011100011100002121211222111211111221211111222121112222222222212111111221222111211212221111111111111111", "positions_angstrom": [[7.319, 0.603, 9.801], [1.009, 7.982, 9.38], [9.46, 8.782, 12.886], [3.056, 2.138, 5.237], [9.836, 2.84, 7.529], [6.588, 8.017, 8.486], [8.932, 7.378, 13.516], [6.633, 6.939, 7.282], [2.584, 8.251, 9.212], [5.746, 5.693, 6.794], [6.401, 3.834, 11.124], [9.728, 3.36, 5.975], [9.34, 9.611, 10.354], [3.486, 1.648, 13.607], [7.892, 8.933, 8.332], [0.266, 0.405, 12.112], [4.562, 0.267, 6.404], [6.863, 2.815, 7.47], [7.876, 6.461, 10.795], [2.678, 1.126, 11.203], [7.37, 2.609, 11.64], [6.742, 7.352, 9.983], [1.737, 2.535, 6.07], [1.404, 1.349, 7.147], [3.181, 6.99, 6.65], [0.454, 6.484, 9.848], [0.522, 5.616, 8.479], [4.098, 9.515, 7.271], [9.423, 10.01, 11.896], [4.267, 6.981, 12.702], [2.936, 9.624, 8.422], [5.341, 8.984, 8.16], [10.031, 4.957, 6.1], [0.643, 2.926, 11.832], [1.696, 6.51, 6.248], [1.092, 1.549, 11.169], [3.765, 9.697, 12.749], [1.839, 8.045, 13.024], [3.284, 7.019, 8.284], [5.412, 4.876, 8.155], [3.851, 0.774, 12.333], [0.567, 1.521, 9.64], [7.456, 4.923, 10.544], [1.871, 3.975, 6.839], [8.095, 3.184, 15.325], [6.883, 3.196, 5.875], [1.146, 7.124, 14.228], [6.874, 3.394, 16.388], [3.531, 8.483, 6.148], [0.618, 8.298, 15.248], [0.426, 2.668, 5.115], [3.298, 8.21, 12.342], [5.512, 3.273, 8.27], [0.095, 1.511, 8.102], [9.386, 6.678, 10.291], [7.808, 6.753, 12.437], [1.415, 5.867, 10.957], [0.511, 2.371, 14.548], [6.562, 4.777, 5.745], [5.386, 0.87, 11.7], [8.077, 0.372, 12.308], [8.499, 10.182, 9.097], [9.449, 0.382, 8.004], [4.343, 6.039, 6.07], [8.344, 2.953, 5.267], [6.938, 1.054, 11.323], [5.573, 3.098, 9.884], [3.287, 8.159, 10.671], [0.892, 5.282, 6.94], [4.426, 1.811, 6.028], [4.299, 2.592, 7.451], [5.72, 2.302, 5.18], [7.402, 1.782, 23.455], [9.105, 5.386, 18.561], [2.15, 0.639, 23.875], [0.436, 7.991, 19.756], [3.902, 1.789, 23.455], [8.042, 8.9, 18.011], [0.442, 2.842, 19.768], [2.147, 5.892, 23.883], [0.399, 3.042, 21.876], [9.15, 8.332, 23.824], [3.974, 4.115, 18.146], [7.43, 1.044, 18.405], [9.222, 0.129, 18.635], [5.654, 0.638, 23.878], [2.104, 4.132, 20.25], [0.42, 9.274, 18.198], [0.346, 1.359, 18.285], [7.422, 2.678, 19.804], [2.143, 1.646, 19.939], [0.397, 5.567, 22.068], [3.897, 7.042, 23.453], [3.849, 7.986, 19.616], [9.15, 9.7, 22.346], [5.538, 0.356, 18.621], [9.471, 8.456, 16.52], [7.565, 3.73, 17.938], [7.434, 7.92, 19.73], [7.377, 6.368, 18.234], [9.147, 5.89, 23.885], [0.399, 1.785, 23.456], [5.651, 9.703, 22.35], [9.175, 1.672, 20.083], [5.649, 5.894, 23.882], [4.176, 6.802, 17.898], [2.079, 6.916, 19.491], [10.198, 6.829, 17.629], [7.402, 0.317, 22.057], [5.649, 3.08, 23.83], [9.15, 3.077, 23.838], [2.149, 9.706, 22.346], [2.146, 8.333, 23.818], [0.399, 8.293, 21.866], [7.4, 7.039, 23.455], [0.399, 0.32, 22.06], [9.149, 4.449, 22.363], [7.409, 3.04, 21.877], [5.646, 8.335, 23.824], [9.5, 10.455, 16.367], [3.9, 8.294, 21.866], [2.289, 0.572, 16.454], [3.786, 2.944, 19.776], [5.589, 1.708, 20.066], [5.864, 9.468, 20.075], [2.149, 0.209, 18.425], [5.608, 6.923, 19.949], [7.404, 8.289, 21.868], [3.898, 5.566, 22.069], [5.726, 4.225, 20.124], [3.903, 0.32, 22.062], [5.65, 4.454, 22.36], [2.151, 3.08, 23.83], [2.112, 9.38, 20.203], [0.068, 4.001, 18.077], [5.995, 4.774, 16.139], [0.398, 7.041, 23.452], [9.05, 4.182, 20.222], [5.543, 5.464, 18.402], [9.148, 0.634, 23.876], [9.154, 9.404, 20.252], [7.401, 5.566, 22.069], [2.147, 4.453, 22.359], [3.901, 3.042, 21.873], [3.932, 9.5, 18.304], [9.213, 6.83, 20.029], [3.885, 1.498, 18.247], [9.17, 2.671, 13.337], [2.156, 5.668, 17.446], [3.704, 2.463, 16.176], [5.512, 4.422, 12.296], [5.757, 5.859, 14.076], [9.985, 2.383, 16.476], [1.227, 0.052, 14.692], [2.012, 3.644, 13.539], [3.631, 5.551, 10.85], [8.281, 7.611, 14.963], [5.887, 2.1, 16.527], [10.253, 6.436, 13.588], [2.075, 5.991, 14.823]]}, "structure_after_r2SCAN": {"cell_angstrom": [10.5, 10.5, 29.0], "elements": "O O O O O Si Si O Si Si Si Si O O O O O O Si O O O Si O Si Si O Si Si O O O O O O Si O O O O Si O O O O Si Si Si O O O Si Si Si O O O O O O O Si O O O Si O O Si Si O O Hf Hf O Hf Hf O Hf O O O O O Hf O O O O Hf O O Hf Hf Hf Hf Hf O Hf O O Hf Hf O O O O O O O O Hf O O Hf O Hf O O O O O Hf O O Hf O O O O O Hf O O O O Hf O Hf O O O Hf O O O O Ca Pb Pb O Ca Ca Ca Pb Pb O O O O", "tags": "1110001010101101001111000100110001011100111010110101001111011100011100002121211222111211111221211111222121112222222222212111111221222111211212221111111111111111", "positions_angstrom": [[7.366, 0.611, 9.77], [1.029, 7.989, 9.375], [9.512, 8.734, 12.812], [3.056, 2.138, 5.237], [9.836, 2.84, 7.529], [6.588, 8.017, 8.486], [8.99, 7.316, 13.406], [6.633, 6.939, 7.282], [2.606, 8.242, 9.21], [5.746, 5.693, 6.794], [6.459, 3.813, 11.084], [9.728, 3.36, 5.975], [9.392, 9.603, 10.325], [3.593, 1.599, 13.482], [7.892, 8.933, 8.332], [0.313, 0.397, 12.086], [4.562, 0.267, 6.404], [6.863, 2.815, 7.47], [7.878, 6.437, 10.727], [2.745, 0.953, 11.12], [7.438, 2.593, 11.581], [6.728, 7.338, 9.968], [1.737, 2.535, 6.07], [1.404, 1.349, 7.147], [3.181, 6.99, 6.65], [0.453, 6.505, 9.835], [0.522, 5.616, 8.479], [4.098, 9.515, 7.271], [9.473, 9.996, 11.868], [4.326, 6.902, 12.63], [2.936, 9.624, 8.422], [5.341, 8.984, 8.16], [10.031, 4.957, 6.1], [0.846, 2.906, 11.724], [1.696, 6.51, 6.248], [1.194, 1.48, 11.123], [3.908, 9.608, 12.717], [1.907, 7.974, 12.883], [3.284, 7.019, 8.284], [5.412, 4.876, 8.155], [3.936, 0.67, 12.257], [0.598, 1.474, 9.62], [7.497, 4.893, 10.452], [1.871, 3.975, 6.839], [8.258, 3.302, 15.014], [6.883, 3.196, 5.875], [1.198, 7.012, 14.036], [7.05, 3.407, 16.103], [3.531, 8.483, 6.148], [0.691, 8.167, 15.065], [0.426, 2.668, 5.115], [3.389, 8.153, 12.275], [5.512, 3.273, 8.27], [0.095, 1.511, 8.102], [9.375, 6.703, 10.222], [7.823, 6.715, 12.364], [1.375, 5.877, 10.958], [0.645, 2.421, 14.433], [6.562, 4.777, 5.745], [5.457, 0.816, 11.621], [8.127, 0.339, 12.273], [8.522, 10.168, 9.093], [9.449, 0.382, 8.004], [4.343, 6.039, 6.07], [8.344, 2.953, 5.267], [7.007, 1.036, 11.301], [5.584, 3.078, 9.875], [3.356, 8.149, 10.625], [0.892, 5.282, 6.94], [4.426, 1.811, 6.028], [4.299, 2.592, 7.451], [5.72, 2.302, 5.18], [7.616, 1.661, 23.18], [9.291, 5.305, 18.337], [2.363, 0.517, 23.6], [0.618, 7.889, 19.488], [4.115, 1.668, 23.18], [8.17, 8.862, 17.786], [0.667, 2.752, 19.497], [2.36, 5.771, 23.608], [0.612, 2.921, 21.601], [9.363, 8.211, 23.549], [4.187, 4.019, 17.894], [7.633, 0.994, 18.099], [9.427, 0.074, 18.408], [5.868, 0.517, 23.603], [2.32, 4.018, 19.95], [0.59, 9.209, 17.934], [0.554, 1.294, 17.996], [7.617, 2.593, 19.535], [2.366, 1.536, 19.653], [0.61, 5.446, 21.793], [4.111, 6.921, 23.178], [4.043, 7.887, 19.359], [9.364, 9.579, 22.071], [5.776, 0.226, 18.379], [9.602, 8.373, 16.362], [7.817, 3.639, 17.626], [7.616, 7.813, 19.496], [7.577, 6.293, 17.978], [9.361, 5.769, 23.611], [0.612, 1.664, 23.181], [5.864, 9.582, 22.075], [9.38, 1.58, 19.815], [5.863, 5.773, 23.607], [4.369, 6.726, 17.634], [2.271, 6.81, 19.248], [10.396, 6.784, 17.468], [7.615, 0.196, 21.783], [5.862, 2.959, 23.555], [9.364, 2.956, 23.563], [2.362, 9.585, 22.071], [2.36, 8.212, 23.544], [0.612, 8.172, 21.591], [7.614, 6.918, 23.18], [0.612, 0.199, 21.785], [9.362, 4.328, 22.088], [7.622, 2.919, 21.602], [5.859, 8.213, 23.55], [9.695, 10.37, 16.086], [4.114, 8.173, 21.592], [2.542, 0.442, 16.194], [4.016, 2.821, 19.509], [5.811, 1.578, 19.813], [6.069, 9.354, 19.829], [2.36, 0.101, 18.164], [5.798, 6.812, 19.703], [7.618, 8.168, 21.593], [4.112, 5.445, 21.795], [5.968, 4.105, 19.831], [4.116, 0.199, 21.787], [5.863, 4.333, 22.085], [2.365, 2.958, 23.555], [2.31, 9.27, 19.911], [0.262, 3.942, 17.828], [6.167, 4.792, 15.963], [0.611, 6.92, 23.177], [9.246, 4.073, 19.953], [5.729, 5.389, 18.139], [9.362, 0.512, 23.601], [9.372, 9.303, 19.979], [7.615, 5.445, 21.794], [2.36, 4.332, 22.084], [4.115, 2.921, 21.598], [4.15, 9.399, 18.05], [9.395, 6.724, 19.815], [4.138, 1.388, 17.973], [9.391, 2.871, 13.122], [2.337, 5.524, 17.282], [3.886, 2.358, 15.942], [5.61, 4.414, 12.267], [5.919, 5.908, 13.981], [10.001, 2.386, 16.298], [1.17, -0.011, 14.651], [2.216, 3.606, 13.479], [3.554, 5.38, 10.966], [8.353, 7.507, 14.857], [6.097, 2.097, 16.146], [10.286, 6.348, 13.401], [2.104, 5.846, 14.594]]}, "run_times": ["melt and quench of 2 cells with the learned potential PET-MAD, 64 runs (160 atoms): 2,418 to 5,605 s each on 4 vCPUs (AMD EPYC, Intel Xeon).", "r²SCAN relaxation, 128 runs (160 atoms): 101 to 1,026 s each on 16 vCPUs (AMD EPYC, Intel Xeon).", "HSE06 single point, 4 runs (160 atoms): 413 to 654 s each on 16 vCPUs (AMD EPYC)."]}